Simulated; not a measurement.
{"formula": "MgZn3Se4", "space_group": "P-43m", "property": "doping limits", "method": {"name": "r²SCAN supercells of the charged native defects, at one k-point, corrected for their size, and set against HSE06's band edges, with the energies of some that come near setting a limit from a larger supercell of 96 atoms", "program": "VASP 6.6.1, with our DFT code for the band edges and the permittivity, and pydefect 0.10.1 for the correction", "known_error": "Where two crystals' limits differed by 0.75 eV or more, the one with the lower value had reached the higher measured carrier density in 26 of 26 p-type pairs, mostly against three oxides, and 36 of 47 n-type ones, and in wide gaps the limits can be too hopeful by 0.7 eV or more."}, "notes": ["The limits are from vacancies of Mg, Zn and Se; interstitial Mg, Zn and Se; the antisites Se on Mg, Se on Zn, Mg on Se and Zn on Se. Net charges are in brackets, with any spin. With its electrons paired, each is taken at its usual charges, or, if it has none, at growing charges of both signs, up to one that is too great for it, and beyond 4 only as far as its ions' full charges lead. Unpaired electrons are tried where one of those states has a level for them. A listed state needn't be the defect's stable one anywhere in the gap, and at a high charge may include carriers that the host traps beside it. The supercell has 48 atoms, and its images lie 9.9 Å apart. There, at one mean-value k-point, away from Γ, VASP relaxed 69 defect structures with PBEsol, and then, with r²SCAN, each defect's best at each charge that it held. A relaxation stops, often at its first step in the second functional, once it is predicted to gain under 4 meV more in the first or 8 meV in the second, and that gain is counted. One that runs out of steps may have up to 50 meV left. The size correction (after Kumagai and Oba) uses a static permittivity of 8.8.", "A limit is the Fermi level at which the first of these native defects costs nothing, and says nothing of whether a dopant dissolves or is shallow.", "The remaining notes are on the crystal's structure and ground state.", "The gap in r²SCAN is typically 20 to 30% too narrow, by our tests."], "caution": "Some of these results are doubtful; see the notes after them.", "structure": {"cell": {"a": 5.738}, "sites": [["Mg", "1a", 0, 0, 0], ["Zn", "3c", 0, 0.5, 0.5], ["Se", "4e", 0.2562, 0.2562, 0.2562]], "relaxed_in": "r²SCAN", "starting_structure": "an ordered model of a disordered alloy, made by putting other elements into a structure from the Materials Project or the Crystallography Open Database and relaxing it with the learned potential PET-OMat"}, "values": {"host_band_gap_eV": 2.63, "p_type_limit_above_valence_band_eV": -0.14, "n_type_limit_below_conduction_band_eV": -0.17, "growth_for_these_limits": "the best for each doping"}, "ground_state": {"method": "r²SCAN", "program": "our DFT code", "energy_above_hull_meV_per_atom": 14, "magnetic_order": "none"}, "notes_on_the_results": {"notes": ["Aligned by the mean electrostatic potential, HSE06's valence-band top lies 0.34 eV below r²SCAN's, and its conduction-band bottom 0.17 eV above r²SCAN's, whose gap is 2.12 eV with the supercell's settings. The chemical potentials are bounded by the crystal's competing phases, calculated in our DFT code with r²SCAN at 0 K. Any lower form of its own formula is ignored. These energies put the crystal 14 meV per atom above its competing phases of other formulas, which is within the functional's error, so it is taken as level with them, which narrows the chemical potentials' range or fixes them.", "With r²SCAN, VASP also relaxed the defects that come within 0.2 eV of setting a limit in a larger supercell, of 96 atoms whose images lie 14.1 Å apart, and corrected them likewise. That changed their energies by −0.04 eV for interstitial Mg (2+), −0.03 eV for interstitial Zn (2+), −0.01 eV for Se on Mg (2+), −0.05 eV for the Mg vacancy (2−) and −0.03 eV for the Zn vacancy (2−). The results include those changes, while the structures and the other defects' energies are the first cell's. The first cell alone gave a p-type limit of −0.16 eV and an n-type limit of −0.19 eV. In our tests, doubling the cell once more moved such defects' pinning levels by 0.03 eV on average, either way, and by 0.16 at most.", "p-type limit: −0.14 eV, counted from the valence-band top into the gap, and so inside the band. Only with the Fermi level there would interstitial Mg (2+) cost nothing. In a gap this wide, the error in that edge leaves it open whether p-type doping is hindered. This is with chemical potentials, counted from the elements at 0 K, of −2.91 eV for Mg, −1.67 eV for Zn and −0.03 eV for Se, in equilibrium with solid MgSe from the Materials Project, solid ZnSe from the Materials Project and solid MgSe₂ from the Materials Project.", "In that growth, with the Fermi level at the valence-band top, the formation energies, in the order in which the donors would pin it, are 0.28 eV for interstitial Mg (2+), 0.43 eV for interstitial Zn (2+), 0.51 eV for Se on Mg (2+), 0.77 eV for Se on Zn (2+), 1.18 eV for Se on Mg (3+, spin 1/2), 0.92 eV for the Se vacancy (2+), 3.31 eV for Mg on Se (4+), 3.36 eV for Zn on Se (4+), 0.97 eV for Se on Mg (+, spin 1/2), 1.08 eV for Se on Zn (+, spin 1/2), 3.46 eV for Zn on Se (3+, spin 1/2), 3.54 eV for Mg on Se (3+, spin 1/2), 3.28 eV for Zn on Se (2+), 4.08 eV for Mg on Se (2+), 2.66 eV for interstitial Zn (+, spin 1/2), 2.82 eV for the Se vacancy (+, spin 1/2), 3.39 eV for interstitial Mg (+, spin 1/2), 4.63 eV for Zn on Se (+, spin 1/2) and 5.59 eV for Mg on Se (+, spin 1/2). Where a defect costs more at a greater charge, by these energies it never takes that charge with the Fermi level in the gap. Interstitial Mg (2+) has 4 Se at 2.46 Å.", "n-type limit: −0.17 eV, counted from the conduction-band bottom into the gap, and so inside the band. Only with the Fermi level there would the Mg vacancy (2−) cost nothing. In a gap this wide, the error in that edge leaves it open whether n-type doping is hindered. This is with chemical potentials, counted from the elements at 0 K, of −1.24 eV for Mg, 0.00 eV for Zn and −1.70 eV for Se, in equilibrium with elemental Zn, solid MgSe from the Materials Project and solid ZnSe from the Materials Project.", "In that growth, with the Fermi level at the conduction-band bottom, the formation energies, in the order in which the acceptors would pin it, are 0.34 eV for the Mg vacancy (2−), 0.41 eV for the Zn vacancy (2−), 3.42 eV for the Se vacancy (3−, spin 1/2), 2.29 eV for the Se vacancy (2−), 4.26 eV for Zn on Se (3−, spin 1/2), 2.85 eV for Zn on Se (2−), 5.83 eV for Zn on Se (4−), 6.62 eV for Mg on Se (4−), 5.38 eV for Mg on Se (3−, spin 1/2), 2.00 eV for the Mg vacancy (−, spin 1/2), 4.05 eV for Se on Mg (2−), 4.07 eV for Mg on Se (2−), 4.11 eV for interstitial Se (2−), 2.06 eV for the Zn vacancy (−, spin 1/2), 2.31 eV for the Se vacancy (−, spin 1/2), 2.62 eV for Zn on Se (−, spin 1/2), 3.74 eV for interstitial Se (−, spin 1/2), 3.93 eV for Mg on Se (−, spin 1/2) and 4.60 eV for Se on Mg (−, spin 1/2). Where a defect costs more at a greater charge, by these energies it never takes that charge with the Fermi level in the gap. For Se on Mg (4−) there is only a rough estimate from PBEsol, by which it would pin the Fermi level later. Around the Mg vacancy (2−), its 4 nearest Se (at first 2.55 Å away) move about 0.15 Å inwards.", "HSE06 often falls short in a gap this wide. DD-RSH-CAM, a hybrid whose exact exchange follows the crystal's screening in r²SCAN, puts the band edges 3.3 eV apart, by our DFT code and without spin–orbit coupling. With its edges in place of HSE06's, the same defects would give a p-type limit of 0.21 eV and an n-type limit of 0.19 eV. In our tests on four oxides and nitrides, published n-type limits lay within about 0.2 eV of DD-RSH-CAM's, and three p-type ones between the two hybrids'.", "Se on Mg (4+), Se on Zn (4+) and Se on Zn (3+) are left out, since each doesn't hold that charge here, and takes electrons from the valence band or from distant atoms. Whether a defect holds a charge was tested only in PBEsol or r²SCAN, so a state that is left out might be held with the Fermi level between r²SCAN's band edge and HSE06's. The p-type limit lies beyond r²SCAN's own band edge, so such a state could pin the Fermi level sooner.", "Another form of this crystal is 2 meV per atom lower, so this one may be unstable to a distortion that this supercell can't hold."]}, "run_times": {"this_property": ["Our DFT code, r²SCAN single point (8 atoms, 54 k-points): 3 s on 4 vCPUs (AMD EPYC 9R45).", "Our DFT code, HSE06 single point (8 atoms, 54 k-points): 18 s on 16 vCPUs (AMD EPYC).", "Our DFT code, r²SCAN single point with band energies (8 atoms, 5×5×5 k-mesh, bands at 4 k-points): 8 s on 4 vCPUs (AMD EPYC).", "Our DFT code, r²SCAN DFPT Γ-point phonons, permittivity and Born charges with their ground state (8 atoms, 5×5×5 k-mesh, further k-points of its own for the field's response): 76 s on 4 vCPUs (Intel Xeon 6975P-C).", "pydefect, finite-size charge corrections, 112 runs: 1 to 4 s each on 4 vCPUs, summing to 4.4 min.", "Our DFT code, r²SCAN DFPT permittivity and Born charges with their ground state (8 atoms, 5×5×5 k-mesh, further k-points of its own for the field's response): 28 s on 4 vCPUs (AMD EPYC).", "Our DFT code, RPA@r²SCAN dielectric matrix at one q-point with its ground state (8 atoms, 4 k-points, 788 empty bands, 150 eV screening cutoff): 9 s on 16 vCPUs (AMD EPYC).", "Our DFT code, DD-RSH-CAM single point (8 atoms, 54 k-points): 20 s on 16 vCPUs (AMD EPYC).", "Its runs, timed or not, include those on the perfect crystal, and any on an element, but not those behind its hull of competing phases."]}}